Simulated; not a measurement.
{"formula": "HgCd4S5", "space_group": "R3m", "property": "relaxed structure and formation energy", "method": {"name": "r²SCAN+rVV10", "program": "dft", "known_error": "On compounds with a large volume per atom in our tests, it missed measured formation enthalpies by 0.06 eV per atom and volumes by 1.7% on average. Its competing phases and elements may have used any of our builds. Put on one zero, their energies agreed within 0.13 meV per atom in nine of ten, but about one magnetic run in fifty ended in another state."}, "notes": ["A learned potential took the relaxation's first steps, and DFT finished it. No distortion of lower symmetry was looked for, except any that an order of spins or orbitals brings, so the crystal may be unstable against one.", "The values with spin–orbit coupling rest on a further run, with no atom moved. All the others leave it out.", "The hull is built from a list of measured and predicted phases of these elements, in the same method. Most of those were relaxed by a learned potential and then loosely by DFT, which in a few left the potential's cell as it was.", "A label such as Cd1 counts that element's sites, in the structure's order.", "The formation energy is relative to solid Hg, hcp Cd and orthorhombic S₈.", "Our list of phases has no other structure of this formula, so none was compared.", "Without spin–orbit coupling, a narrow gap in r²SCAN+rVV10 of a compound of Sb, Te, Hg or Tl can be too wide as well as too narrow."], "structure": {"cell": {"a": 4.144, "c": 50.699}, "sites": [["Hg", "3a", 0, 0, 0], ["Cd", "3a", 0, 0, 0.1997], ["Cd", "3a", 0, 0, 0.3999], ["Cd", "3a", 0, 0, 0.5995], ["Cd", "3a", 0, 0, 0.7999], ["S", "3a", 0, 0, 0.0503], ["S", "3a", 0, 0, 0.2497], ["S", "3a", 0, 0, 0.45], ["S", "3a", 0, 0, 0.6494], ["S", "3a", 0, 0, 0.8499]], "relaxed_in": "r²SCAN+rVV10", "before_relaxation": {"source": "a calculated one from the Alexandria database", "space_group": "R3m", "cell": {"a": 4.202, "c": 51.413}, "sites": [["Hg", "3a", 0, 0, 0], ["Cd", "3a", 0, 0, 0.1996], ["Cd", "3a", 0, 0, 0.4], ["Cd", "3a", 0, 0, 0.5993], ["Cd", "3a", 0, 0, 0.7999], ["S", "3a", 0, 0, 0.0504], ["S", "3a", 0, 0, 0.2495], ["S", "3a", 0, 0, 0.45], ["S", "3a", 0, 0, 0.6492], ["S", "3a", 0, 0, 0.8498]]}}, "values": {"formation_energy_eV_per_atom": -0.665, "energy_above_hull_meV_per_atom": 12, "cohesive_energy_eV_per_atom": 2.81, "band_gap_eV": 0.92, "gap_is_direct": true, "least_direct_gap_eV": 0.92, "density_g_per_cm3": 5.35, "volume_Å3_per_atom": 25.14, "magnetic_order": "none", "formation_energy_with_spin_orbit_eV_per_atom": -0.667, "band_gap_with_spin_orbit_eV": 0.89, "least_direct_gap_with_spin_orbit_eV": 0.89, "dimensions_of_bonding": 3, "is_polar": true, "nearest_neighbours_Å": {"Cd–S": 2.53, "Hg–S": 2.55}, "neighbours": {"Hg": "4 S at 2.55 Å [HgS₄ tetrahedron]", "Cd1, Cd2, Cd3 and Cd4": "4 S at 2.53 to 2.54 Å [CdS₄ tetrahedron]", "S1": "3 Cd at 2.53 Å and 1 Hg at 2.55 Å", "S2, S3 and S5": "4 Cd at 2.53 to 2.54 Å", "S4": "1 Cd at 2.53 Å and 3 Hg at 2.55 Å"}, "lowest_mixture_of_other_formulas": [{"formula": "CdS", "space_group": "P6_3mc", "share_of_atoms": 0.8, "formation_energy_eV_per_atom": -0.786, "structure_is_from": "the Materials Project"}, {"formula": "HgS", "space_group": "P3_221", "share_of_atoms": 0.2, "formation_energy_eV_per_atom": -0.242, "structure_is_from": "the Materials Project"}], "energy_above_that_mixture_meV_per_atom": 12}, "measured": ["Measured on Cd4HgS5 (phase not stated): density 5.492 g/cm³ (orthorhombic, calculated from X-ray cell).", "Measured on Cd4HgS5 (phase not stated): density 5.492 g/cm³ (orthorhombic, X-ray density from lattice parameters)."], "notes_on_the_results": {"notes": ["Through its 4 S, Hg shares corners with 6 Hg (Hg–S–Hg 109°) and 6 Cd. Through their 4 S, Cd1 and Cd4 each share corners with 12 Cd (Cd–S–Cd 109 to 110°). Through their 4 S, Cd2 and Cd3 each share corners with 3 Hg and 9 Cd (Cd–S–Cd 109 to 110°).", "The relaxed crystal is itself among the listed phases, one from Alexandria.", "No moments survive from a start with parallel spins.", "The band gap is direct, at Γ."]}, "run_times": {"relaxation_and_ground_state": ["The learned potential PET-MAD, first guess at the structure, which DFT may not use (10 atoms): 11 s on 4 vCPUs (Intel Xeon).", "r²SCAN+rVV10 single point, 4 runs (10 atoms): from 9 s (49 k-points, spin-polarised) to 20 s (200 k-points) on 4 vCPUs, summing to 51 s.", "r²SCAN+rVV10 relaxation (10 atoms, 100 k-points, 4 steps): 11 s on 4 vCPUs (Intel Xeon 6975P-C).", "r²SCAN+rVV10 single point with band energies (10 atoms, 121 k-points, bands at 72 k-points): 18 s on 16 vCPUs (AMD EPYC).", "r²SCAN+rVV10 single point with band energies (10 atoms, 121 k-points, bands at 3 k-points): 15 s on 4 vCPUs (Intel Xeon 6975P-C).", "r²SCAN+rVV10+SOC single point with band energies (10 atoms, 64 k-points, bands at 8 k-points): 14 s on 4 vCPUs (AMD EPYC 9R05).", "Together these used 12 vCPU-minutes."]}}